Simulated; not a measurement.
{"formula": "C6H8MnO4", "space_group": "C2/c", "property": "Bader charges", "method": {"name": "r²SCAN+rVV10, with Bader's analysis of the density", "program": "our DFT code", "known_error": "In our tests on over 100 crystals, our DFT code's and VASP's mean charges of an element differed by 0.01 e in the median, and by about 0.3 e at most, in perchlorates, where our DFT code's match a calculation with all the electrons."}, "notes": ["Sites are numbered by element in the order of the structure's list, and are given only where an element's atoms differ by 0.05 e or more.", "A Bader charge is not an oxidation state: in a salt it's usually smaller, and in an alloy it also counts how the atoms share the space.", "Our own script averages the atoms' charges, and gives any maximum of the density on a bond between two like atoms of a non-metal or metalloid to those atoms.", "The remaining notes are on the crystal's structure and ground state.", "Without a U, the gap in r²SCAN+rVV10 of a compound with moments on an open d shell can be several times too narrow.", "r²SCAN+rVV10 can choose the wrong magnetic order, or give one to a crystal that really has none."], "values": {"mean_charges_e": {"Mn": 1.58, "H": 0.03, "C": 0.57, "O": -1.3}, "charges_of_unlike_sites_e": {"C1": 1.68, "C2": -0.03, "C3": 0.05}, "mean_basin_volumes_Å3": {"Mn": 9.9, "H": 7.2, "C": 7.3, "O": 15.0}}, "structure": {"cell": {"a": 13.629, "b": 11.492, "c": 4.813, "beta": 108.81}, "sites": [["Mn", "4e", 0, 0.0762, 0.25], ["H", "8f", 0.0836, 0.3465, 0.1452], ["H", "8f", 0.1204, 0.3968, 0.8443], ["H", "8f", 0.2029, 0.4196, 0.2097], ["H", "8f", 0.2296, 0.2041, 0.2738], ["C", "8f", 0.1271, 0.1589, 0.8539], ["C", "8f", 0.149, 0.3585, 0.0635], ["C", "8f", 0.2032, 0.2425, 0.0546], ["O", "8f", 0.0987, 0.0708, 0.9711], ["O", "8f", 0.0957, 0.1801, 0.5837]], "relaxed_in": "r²SCAN+rVV10", "starting_structure": "a measured one from the Crystallography Open Database"}, "ground_state": {"method": "r²SCAN+rVV10", "program": "our DFT code", "energy_above_hull_meV_per_atom": 103, "magnetic_order": "antiferromagnetic"}, "notes_on_the_results": {"notes": ["The basins leave out 4% of the cell, where the density is under 0.001 electrons per bohr³."]}, "run_times": {"this_property": ["Our DFT code, r²SCAN+rVV10 single point with Bader charges (38 atoms, 112 k-points, spin-polarised): 72 s on 16 vCPUs (AMD EPYC)."]}}